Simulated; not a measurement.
{"formula": "SrMnO3", "space_group": "C222_1", "property": "lattice thermal conductivity", "of": {"temperature_K": 300}, "method": {"name": "the phonons' Boltzmann equation with three-phonon, four-phonon and isotope scattering but none by spins, and wave-like tunnelling between branches, on forces from r²SCAN+U", "program": "The DFT code, phono3py 4.13 and FourPhonon 1.3, with our own scripts for the force constants", "known_error": "In our test of r²SCAN near 300 K on 44 crystals that are bonded in three dimensions, it lay typically 13% above single crystals' measured values and 50% above polycrystals', and one in ten was off by a factor of 2. None of those was a metal or a magnet, or held hydrogen."}, "notes": ["The conductivity is a mean over directions, for the perfect lattice as it is at 0 K, whether or not that survives to this temperature.", "The force constants were fitted to the forces in 70 randomly displaced supercells, with Born charges found by perturbation theory with PBEsol+U, on the crystal as relaxed in that, with a U of 3.9 eV on Mn.", "The forces are those of the antiferromagnetic state that was calculated, at 0 K. Heat that the spins carry is left out, and so is their scattering of phonons. That scattering would lower the lattice's part, above all where the spins are disordered. In our test at 300 K, MnF₂, MnO and MnTe, and NiO and Fe₂O₃ with a U, came out at 0.7 to 1.4 times their measured conductivities, but Cr₂O₃ at 3.4 times.", "The strongest bonds set the cubic forces' share, which says little of a loosely held atom.", "The carriers' medians are weighted by the heat that each mode carries, and that of the free path needn't be the product of the other two. These medians follow whichever modes still carry the heat, so more scattering can raise them.", "Branches are counted from the lowest at each wavevector.", "The phonons' mesh has 350 wavevectors, and a listed mode's share of the heat is that of all its equivalent wavevectors together. The modes nearest Γ also stand for the longer waves that the mesh misses, so their shares, and those of the lowest frequencies, depend on the mesh.", "Tunnelling between branches is in the conductivity, and is left out of the shares of the heat and of the medians.", "The grains' walls are taken to scatter every phonon. The values by axis within one grain have the bulk crystal's tunnelling.", "An element's sites are numbered in the order in which the structure lists them.", "The heat capacity and the diffusivity too are the vibrations' alone.", "Wavevectors q are in the reciprocal axes of the conventional cell.", "The remaining notes are on the crystal's structure and ground state.", "In our tests on oxides, the gap in r²SCAN with a U missed measured ones by 0.5 eV on average, and was about as often too wide as too narrow.", "r²SCAN+U can choose the wrong magnetic order, or give one to a crystal that really has none."], "caution": "Some of these results are doubtful; see the notes after them.", "values": {"conductivity_W_per_m_K": 3.3, "conductivity_by_axis_W_per_m_K": {"a": 3.1, "b": 3.3, "c": 3.5}, "isotopically_pure_conductivity_W_per_m_K": 3.3, "conductivity_in_100_nm_grains_W_per_m_K": 2.9, "conductivity_by_axis_within_one_100_nm_grain_W_per_m_K": {"a": 2.8, "b": 2.9, "c": 3.2}, "frequency_below_which_heat_is_carried_in_100_nm_grains_cm-1": {"50%": 136, "90%": 441}, "percent_of_heat_by_the_lowest_three_branches_in_100_nm_grains": 27, "lattice_thermal_diffusivity_mm2_per_s": 1.2, "isochoric_heat_capacity_MJ_per_m3_K": 2.75, "heat_carriers": {"median_free_path_nm": 4.0, "median_speed_km_per_s": 2.6, "median_lifetime_ps": 1.8, "percent_of_heat_capacity_that_carries_half_the_heat": 4.1}, "frequency_below_which_heat_is_carried_cm-1": {"50%": 101, "90%": 427}, "percent_of_heat_by_frequency_cm-1": {"0 to 100": 49, "100 to 200": 19, "200 to 300": 12, "300 to 400": 9, "400 to 500": 6, "500 to 600": 3, "over 600": 2}, "percent_of_heat_by_branch": {"1": 10, "2": 13, "3": 10, "4": 9, "5": 5, "6": 2, "7 to 60": 50}, "modes_that_carry_the_most_heat": [{"branch": 3, "at": "q = (0, 1/5, 0)", "equivalent_wavevectors": 2, "frequency_cm-1": 47, "speed_km_per_s": 6.5, "lifetime_ps": 14, "percent_of_heat": 3.8}, {"branch": 4, "at": "q = (1/7, 0, 0)", "equivalent_wavevectors": 2, "frequency_cm-1": 57, "speed_km_per_s": 6.1, "lifetime_ps": 9.8, "percent_of_heat": 3.0}, {"branch": 2, "at": "q = (1/7, 0, 0)", "equivalent_wavevectors": 2, "frequency_cm-1": 36, "speed_km_per_s": 3.8, "lifetime_ps": 19, "percent_of_heat": 2.3}, {"branch": 2, "at": "q = (0, 0, 1/5)", "equivalent_wavevectors": 2, "frequency_cm-1": 28, "speed_km_per_s": 3.1, "lifetime_ps": 33, "percent_of_heat": 2.2}, {"branch": 1, "at": "q = (0, 1/5, 1/5)", "equivalent_wavevectors": 4, "frequency_cm-1": 37, "speed_km_per_s": 3.4, "lifetime_ps": 13, "percent_of_heat": 1.7}, {"branch": 5, "at": "q = (1/7, 1/5, 0)", "equivalent_wavevectors": 4, "frequency_cm-1": 73, "speed_km_per_s": 5.5, "lifetime_ps": 4.3, "percent_of_heat": 1.6}, {"branch": 2, "at": "q = (1/7, 1/5, 0)", "equivalent_wavevectors": 4, "frequency_cm-1": 43, "speed_km_per_s": 3.5, "lifetime_ps": 10, "percent_of_heat": 1.6}, {"branch": 2, "at": "q = (0, 1/5, 1/5)", "equivalent_wavevectors": 4, "frequency_cm-1": 41, "speed_km_per_s": 3.4, "lifetime_ps": 11, "percent_of_heat": 1.5}], "heat_capacity_weighted_anharmonic_linewidth_percent_of_frequency": 2.6, "cubic_forces_at_classical_thermal_displacements_percent_of_harmonic": 14, "four_phonon_percent_of_heat_carrying_phonons_scattering": 12, "tunnelling_percent_of_conductivity": 19}, "structure": {"cell": {"a": 5.452, "b": 9.434, "c": 9.085}, "sites": [["Sr", "4a", 0.0167, 0, 0], ["Sr", "4b", 0, 0.3359, 0.25], ["Mn", "8c", 0.0156, 0.3329, 0.887], ["O", "4a", 0.5344, 0, 0], ["O", "4b", 0, 0.8193, 0.25], ["O", "8c", 0.2153, 0.2498, 0.4867], ["O", "8c", 0.227, 0.4086, 0.7382]], "relaxed_in": "r²SCAN+U (U = 1.7 eV on Mn)", "starting_structure": "a calculated one from the Materials Project"}, "ground_state": {"method": "r²SCAN+U", "program": "dft", "energy_above_hull_meV_per_atom": 0, "magnetic_order": "antiferromagnetic"}, "notes_on_the_results": {"notes": ["The conductivity would be 15% higher without four-phonon scattering, and 3% lower in the relaxation-time approximation.", "Our own correction for the longest sound waves, which phono3py's mesh samples poorly, gives 9% of the conductivity.", "Tunnelling isn't calculated again for the mean values without four-phonon scattering, with one isotope of each element and in grains, but is held at 0.62 W/(m K).", "By the fitted force constants, the lowest optical mode at Γ is 10 cm⁻¹, with 59% of its kinetic energy on O (29% on O3 and 21% on O1), 22% on Sr (17% on Sr1) and 19% on Mn; and the lowest mode of the waves that double the cell, at q = (0, 0, 1/2), is 43 cm⁻¹, with 44% of its kinetic energy on Sr (24% on Sr1 and 20% on Sr2), 32% on O (15% on O3) and 24% on Mn. Under 40 cm⁻¹ the fit can be off by tens of cm⁻¹, and can hide a weak instability. But a separate calculation by frozen waves gave 1i cm⁻¹ for the lowest optical mode at Γ. So at least one of the two calculations is off there, and the conductivity may be too.", "The fitted force constants give no imaginary phonon.", "Its harmonic spectrum, by frozen waves, leaves it unsettled whether any mode is imaginary. The lowest came out at 1i cm⁻¹ at Γ."]}, "run_times": {"this_property": ["Drawing of randomly displaced supercells: 2 s on 4 vCPUs (AMD EPYC).", "r²SCAN+U single point, 74 runs (spin-polarised): from 16 s (60 atoms, 6 k-points) to 85 s (100 atoms, 6 k-points) on 16 vCPUs, summing to 41 min.", "PBEsol+U single point (20 atoms, 48 k-points, spin-polarised): 35 s on 4 vCPUs (AMD EPYC).", "PBEsol+U single point (20 atoms, 180 k-points, spin-polarised): 33 s on 16 vCPUs (AMD EPYC).", "PBEsol+U relaxation (20 atoms, 48 k-points, spin-polarised, 7 steps): 24 s on 16 vCPUs (AMD EPYC).", "PBEsol+U single point with band energies, 3 runs (20 atoms, 180 k-points, spin-polarised): from 34 s (bands at 10 k-points) to 51 s (bands at 86 k-points) on 16 vCPUs (AMD EPYC), summing to 2.2 min.", "PBEsol+U DFPT permittivity and Born charges with their ground state (20 atoms, 75 k-points, 144-point k-mesh for the field's response in a reduced basis, spin-polarised): 3.7 min on 16 vCPUs (AMD EPYC).", "phono3py and FourPhonon, phonon Boltzmann transport with three-phonon scattering and randomly sampled four-phonon processes, after a fit of force constants to given forces (20 atoms, 350 three-phonon q-points): 4.4 min on 16 vCPUs (Intel Xeon).", "Together these used 14 vCPU-hours."]}}